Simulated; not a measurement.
{"formula": "Rb2Sb4O11", "space_group": "C2/m", "property": "effective masses", "method": {"name": "r²SCAN without spin–orbit coupling or phonons, as the bare bands' conductivity masses, averaged over each edge's carriers at 300 K", "program": "The DFT code and BoltzTraP2 26.3.1", "known_error": "We have no test on bands as narrow as its holes', whose masses depend strongly on the functional, and whose real carriers often hop as small polarons, while in our tests the electrons' masses of 12 semiconductors were 8% off HSE06's."}, "notes": ["A carrier's mass is the harmonic mean over directions.", "The distance to the next band is the least at one k-point, among the states within 0.1 eV of the edge.", "Coordinates of k are in the reciprocal axes of the conventional cell.", "The remaining notes are on the crystal's structure and ground state.", "The gap in r²SCAN is typically 20 to 30% too narrow, by our tests."], "caution": "Some of these results are doubtful; see the notes after them.", "structure": {"cell": {"a": 19.616, "b": 7.604, "c": 7.243, "beta": 95.33}, "sites": [["Rb", "4i", 0.0092, 0, 0.2558], ["Rb", "4i", 0.2359, 0, 0.0075], ["Sb", "4i", 0.4243, 0, 0.383], ["Sb", "4i", 0.4284, 0, 0.9016], ["Sb", "8j", 0.1745, 0.2431, 0.4366], ["O", "4g", 0, 0.3295, 0], ["O", "4i", 0.1609, 0, 0.3608], ["O", "4i", 0.3333, 0, 0.4902], ["O", "4i", 0.3832, 0, 0.1322], ["O", "4i", 0.4768, 0, 0.6547], ["O", "8j", 0.0888, 0.2462, 0.5699], ["O", "8j", 0.1285, 0.3032, 0.1913], ["O", "8j", 0.2366, 0.213, 0.6663]], "relaxed_in": "r²SCAN", "starting_structure": "a measured one from the Crystallography Open Database"}, "values": {"electron_mass_mₑ": 0.4, "electron_masses_by_direction_mₑ": {"at 18° from [101]": 0.36, "along b": 0.38, "at 31° from [10−1]": 0.46}, "electron_density_of_states_mass_mₑ": 0.39, "effective_density_of_conduction_states_at_300_K_per_cm3": 6.2e+18, "conduction_bottom_at": "Γ", "distance_to_the_next_conduction_band_eV": 1.53, "hole_mass_mₑ": 14, "hole_masses_by_direction_mₑ": {"along b": 9.3, "at 19° from the normal to the ab plane": 12, "at 19° from a": 42}, "hole_density_of_states_mass_mₑ": 15, "effective_density_of_valence_states_at_300_K_per_cm3": 1.5e+21, "valence_top_at": "near k = (0.9, 0.35, −0.49)", "distance_to_the_next_valence_band_eV": 0.0}, "ground_state": {"method": "r²SCAN", "program": "dft", "energy_above_hull_meV_per_atom": 0, "magnetic_order": "none"}, "notes_on_the_results": {"notes": ["HSE06 puts the valence top at zone-boundary point k = (1, 0, −0.5), so the holes' masses may differ from these."]}, "run_times": {"this_property": ["r²SCAN single point with band energies, 6 runs (34 atoms, 24 k-points): from 9 s (bands at 5 k-points) to 98 s (bands at 320 k-points) on 16 vCPUs (AMD EPYC), summing to 5.0 min.", "r²SCAN single point with band energies (34 atoms, 24 k-points, bands at 1 k-point): 20 s on 4 vCPUs (AMD EPYC).", "BoltzTraP2, band interpolation and Boltzmann transport (34 atoms, 13 bands, 481 irreducible k-points): 20 s on 4 vCPUs (AMD EPYC).", "Together these used 82 vCPU-minutes."]}}